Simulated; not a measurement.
{"material": "amorphous SiO₂/largely crystalline HfO₂ with an oxide layer of 75% Eu and 25% Pr", "family": "dipole layers between amorphous silica and largely crystalline hafnia", "design": {"dopant": "Eu", "codopant": "Pr", "share": 25}, "added_cations_1e14_per_cm2": {"Eu": 5.44, "Pr": 1.81}, "method": "Learned potentials made this structure. NEP89 quenched the two films, and PET-MAD relaxed them, and then, with every mass set to 25 u, melted the middle of the stack at 5000 K, held it at 3200 K for 4.5 ps, cooled it to 1400 K in 9 ps and then to 100 K, and relaxed it. r²SCAN in VASP at 420 eV (PAW, Γ point, dipole correction) then relaxed it for up to 12 steps, towards 0.12 eV/Å. Atoms tagged 0 stayed where the potentials put them, and those tagged 2 moved as one body. A threshold shift is the vacuum step of a blank, which is the same stack with a layer of HfO₂, less this stack's. The learned potential is poor for open 4f shells, so it melted Y in place of Eu, and only the DFT relaxation tells the two apart. There Eu is trivalent, with its 4f electrons held in the core, so their levels are left out of the gap. The learned potential is poor for open 4f shells, so it melted La in place of Pr, and only the DFT relaxation tells the two apart. There Pr is trivalent, with its 4f electrons held in the core, so their levels are left out of the gap. Our DFT code has no PAW file of Eu, Gd or Yb with 4f in the core, so VASP calculated these cells. The undoped ones are our DFT code's.", "check_against_measurements": "This method missed its check: for six elements, differences between mean shifts were 0.32 V off, where 0.25 was allowed and predicting no change gives 0.44. That supports a large change's direction, and not its size. The other quantities are unchecked. No measured shift was compared for Eu. No measured shift was compared for Pr.", "limits": "There is no silicon channel, gate metal or fixed charge, and the layer was put at the interface by hand. The potentials have no explicit long-range electrostatics. PET-MAD's energies favour large dipoles more than r²SCAN's do, so it probably exaggerates differences between layers. The slab's free faces can set its gap. The melt's height is fixed by an assumed volume for each oxide, which the added thickness mostly repeats.", "note": "This is one small glass. Its step scatters from glass to glass by 0.6 to 1.2 V, depending on the layer, so only the mean of many is a prediction. A state's shares are of its weight inside VASP's PAW spheres, and another division would give other shares.", "caution": "Some of these results are doubtful; see the notes after them.", "zero_of_the_shifts": "The blank only adds HfO₂ to HfO₂, which should shift nothing, yet its vacuum step lies 0.26 ± 0.05 V from that of the stack with no layer, for an unknown cause. So the zero of these shifts is unsure by about that much, and those from the blank were mostly more negative than the measured ones.", "threshold_shift_of_all_cells_V": {"mean": -0.383, "standard_error": 0.066, "cells": 128, "mean_from_the_stack_with_no_layer": -0.118}, "r2SCAN": {"vacuum_step_hafnia_less_silica_eV": -0.963, "slab_gap_eV": 4.514, "highest_filled_state_shares": {"O": 0.95, "Si": 0.0, "Hf": 0.05, "Eu": 0.0, "Pr": 0.0}, "lowest_empty_state_shares": {"O": 0.33, "Si": 0.14, "Hf": 0.26, "Eu": 0.14, "Pr": 0.13}, "threshold_shift_V": -0.895, "largest_force_left_eV_per_angstrom": 0.089, "dopants": {"Eu": {"effective_coordination_number": 5.43, "oxygen_bond_angstrom": 2.294, "share_of_its_oxygens_on_Si": 0.38, "share_of_its_oxygens_on_Hf": 0.54}, "Pr": {"effective_coordination_number": 4.2, "oxygen_bond_angstrom": 2.348, "share_of_its_oxygens_on_Si": 0.12, "share_of_its_oxygens_on_Hf": 0.75}}, "Si_O_Si_bridges": 43, "oxygens_on_one_Si": 10, "O_O_bonds": 0}, "structure_from_the_learned_potentials": {"cell_angstrom": [10.5, 10.5, 30.0], "elements": "O O Si O Si O O O O O Si Si O O O O O O O Si O O Si O O O O O Si O O O O Si O Si O Si O O Si O O O Si O O O Si O Si Si Si Si Si O O O O O O O O O Si Si Si Si O Si O Si Hf O O O Hf Hf O O O O O O Hf Hf O O O O O O O O O O O O O O O Hf Hf O O Hf Hf O O Hf Hf O O O Hf O O Hf Hf Hf O Hf O O O O O Hf O O Hf Hf O Hf O O O O Hf Hf O O Hf Hf Eu O Eu O O Eu O O Eu O Eu O O O O Pr Pr Eu O O", "tags": "00010011011110000011101100110101000001010110010010111111110011111000000011221221212122212111122122222211211112222122112211212112221121111212111211111111111111111111", "positions_angstrom": [[3.497, 2.172, 6.576], [4.709, 10.22, 8.903], [0.591, 2.062, 8.938], [7.36, 2.538, 9.622], [2.102, 1.363, 6.586], [1.678, 7.81, 5.478], [3.165, 2.128, 10.34], [2.312, 4.194, 11.477], [9.574, 1.588, 8.594], [8.533, 0.567, 10.904], [6.715, 3.958, 10.141], [8.315, 7.561, 12.387], [5.192, 3.758, 10.873], [1.025, 2.388, 5.921], [9.637, 4.157, 6.669], [4.038, 8.484, 6.13], [7.383, 0.137, 8.545], [5.687, 0.768, 6.736], [4.458, 6.883, 11.312], [5.112, 7.505, 12.693], [0.193, 5.556, 10.086], [10.448, 8.305, 9.211], [4.394, 1.078, 9.854], [7.609, 4.462, 11.362], [1.365, 6.654, 7.859], [8.922, 6.267, 8.29], [8.731, 7.203, 10.841], [2.311, 7.571, 10.101], [2.509, 8.99, 6.236], [6.247, 2.368, 18.593], [2.26, 10.498, 5.711], [5.005, 0.634, 11.264], [4.19, 7.248, 8.507], [8.236, 1.189, 9.413], [9.948, 6.637, 5.944], [6.011, 10.142, 7.878], [7.526, 5.428, 6.249], [3.665, 6.667, 9.911], [5.747, 3.474, 6.651], [2.765, 5.035, 14.997], [4.978, 2.168, 7.191], [4.698, 9.088, 12.917], [0.497, 2.65, 10.462], [4.911, 2.234, 8.834], [9.001, 5.64, 6.798], [2.017, 1.694, 14.36], [5.216, 6.1, 6.611], [1.629, 1.094, 8.135], [0.672, 4.236, 10.906], [0.963, 3.523, 8.298], [3.71, 6.355, 15.316], [9.689, 6.818, 9.619], [5.262, 0.108, 12.777], [3.612, 3.744, 10.492], [3.467, 1.403, 15.073], [3.478, 5.073, 9.536], [6.692, 7.53, 12.448], [9.258, 1.097, 13.496], [6.573, 4.87, 8.704], [2.074, 9.091, 7.789], [10.5, 4.303, 12.343], [6.85, 0.272, 13.022], [8.821, 9.092, 12.697], [4.594, 1.128, 13.869], [8.416, 0.163, 12.493], [6.244, 4.941, 7.097], [4.938, 7.596, 7.139], [1.471, 7.997, 8.784], [6.199, 8.6, 7.411], [1.042, 6.544, 6.26], [1.518, 5.007, 5.976], [0.704, 3.779, 6.696], [10.025, 9.075, 20.366], [3.152, 2.554, 18.623], [6.364, 6.513, 22.706], [9.864, 3.99, 22.517], [6.329, 3.745, 20.393], [8.114, 5.398, 22.999], [8.11, 9.277, 24.452], [8.063, 10.395, 20.818], [6.364, 3.988, 22.515], [8.03, 2.581, 20.575], [2.864, 6.512, 22.708], [2.873, 7.644, 18.673], [4.614, 5.398, 22.998], [1.112, 0.15, 22.984], [8.117, 6.838, 24.519], [8.009, 5.112, 20.842], [9.863, 1.269, 22.698], [7.773, 3.774, 15.461], [8.259, 7.918, 20.241], [9.502, 2.689, 18.551], [4.615, 5.151, 20.808], [4.611, 9.278, 24.456], [4.614, 6.837, 24.522], [6.279, 7.628, 18.7], [6.361, 9.241, 22.503], [4.612, 4.024, 24.468], [9.864, 6.515, 22.697], [4.612, 1.582, 24.513], [9.864, 9.244, 22.501], [6.365, 7.987, 24.089], [4.631, 6.42, 19.037], [4.598, 10.383, 20.85], [2.864, 9.238, 22.502], [7.901, 6.325, 19.015], [9.78, 3.76, 20.388], [9.699, 10.421, 18.848], [1.162, 5.461, 17.206], [1.113, 5.398, 22.997], [9.864, 7.986, 24.084], [1.114, 4.024, 24.469], [1.113, 1.581, 24.515], [1.066, 2.684, 20.371], [2.864, 7.987, 24.089], [2.863, 1.265, 22.697], [8.192, 0.817, 16.831], [4.603, 1.142, 19.236], [9.864, 2.731, 24.096], [6.363, 2.731, 24.095], [9.807, 5.301, 19.076], [2.708, 4.088, 17.032], [8.112, 4.024, 24.471], [8.561, 6.498, 17.155], [2.862, 3.988, 22.513], [1.178, 7.817, 20.685], [4.276, 5.833, 16.793], [4.612, 0.149, 22.983], [1.109, 6.837, 24.519], [6.363, 1.265, 22.7], [8.052, 1.168, 19.044], [2.858, 3.717, 20.444], [8.113, 1.582, 24.517], [2.844, 8.998, 20.403], [1.134, 10.377, 20.807], [2.864, 7.69, 15.45], [1.163, 2.741, 16.891], [1.112, 9.277, 24.455], [1.157, 6.381, 19.113], [8.113, 0.152, 22.983], [2.937, 5.054, 18.912], [4.601, 7.861, 20.541], [6.395, 8.994, 20.337], [2.863, 2.731, 24.093], [1.642, 3.792, 13.706], [1.182, 5.142, 20.838], [2.426, 9.105, 16.898], [4.709, 6.59, 13.991], [3.985, 2.773, 15.83], [9.707, 4.489, 16.842], [0.026, 8.018, 18.49], [4.625, 2.554, 20.695], [10.411, 1.46, 15.307], [0.525, 10.109, 16.378], [8.577, 4.438, 13.37], [6.288, 5.066, 18.843], [10.31, 3.694, 14.819], [8.869, 6.542, 13.484], [2.936, 10.359, 18.819], [9.145, 8.928, 16.922], [6.483, 2.22, 16.087], [1.06, 1.346, 18.682], [3.621, 0.212, 16.119], [6.289, 10.387, 18.873]]}, "structure_after_r2SCAN": {"cell_angstrom": [10.5, 10.5, 30.0], "elements": "O O Si O Si O O O O O Si Si O O O O O O O Si O O Si O O O O O Si O O O O Si O Si O Si O O Si O O O Si O O O Si O Si Si Si Si Si O O O O O O O O O Si Si Si Si O Si O Si Hf O O O Hf Hf O O O O O O Hf Hf O O O O O O O O O O O O O O O Hf Hf O O Hf Hf O O Hf Hf O O O Hf O O Hf Hf Hf O Hf O O O O O Hf O O Hf Hf O Hf O O O O Hf Hf O O Hf Hf Eu O Eu O O Eu O O Eu O Eu O O O O Pr Pr Eu O O", "tags": "00010011011110000011101100110101000001010110010010111111110011111000000011221221212122212111122122222211211112222122112211212112221121111212111211111111111111111111", "positions_angstrom": [[3.497, 2.172, 6.576], [4.709, 10.22, 8.903], [0.591, 2.062, 8.938], [7.354, 2.529, 9.634], [2.102, 1.363, 6.586], [1.678, 7.81, 5.478], [3.155, 2.106, 10.313], [2.335, 4.22, 11.37], [9.574, 1.588, 8.594], [8.527, 0.493, 10.845], [6.698, 3.958, 10.113], [8.342, 7.549, 12.365], [5.184, 3.744, 10.846], [1.025, 2.388, 5.921], [9.637, 4.157, 6.669], [4.038, 8.484, 6.13], [7.383, 0.137, 8.545], [5.687, 0.768, 6.736], [4.485, 6.783, 11.256], [5.15, 7.437, 12.609], [0.219, 5.563, 10.013], [10.448, 8.305, 9.211], [4.391, 1.067, 9.848], [7.593, 4.522, 11.29], [1.365, 6.654, 7.859], [8.922, 6.267, 8.29], [8.762, 7.173, 10.836], [2.318, 7.536, 10.091], [2.509, 8.99, 6.236], [6.222, 2.234, 18.329], [2.26, 10.498, 5.711], [4.989, 0.625, 11.258], [4.19, 7.248, 8.507], [8.236, 1.189, 9.413], [9.948, 6.637, 5.944], [6.011, 10.142, 7.878], [7.526, 5.428, 6.249], [3.659, 6.616, 9.874], [5.747, 3.474, 6.651], [2.866, 4.928, 14.863], [4.978, 2.168, 7.191], [4.657, 8.997, 12.814], [0.5, 2.652, 10.458], [4.911, 2.234, 8.834], [9.001, 5.64, 6.798], [2.001, 1.477, 14.241], [5.216, 6.1, 6.611], [1.629, 1.094, 8.135], [0.692, 4.262, 10.848], [0.963, 3.523, 8.298], [3.784, 6.265, 15.165], [9.7, 6.816, 9.604], [5.257, 0.0, 12.726], [3.62, 3.726, 10.408], [3.423, 1.254, 14.999], [3.507, 5.032, 9.421], [6.72, 7.577, 12.352], [9.174, 1.159, 13.334], [6.573, 4.87, 8.704], [2.074, 9.091, 7.789], [10.537, 4.369, 12.281], [6.845, 0.126, 12.959], [8.887, 9.07, 12.651], [4.644, 0.981, 13.877], [8.401, 0.106, 12.418], [6.244, 4.941, 7.097], [4.938, 7.596, 7.139], [1.471, 7.997, 8.784], [6.199, 8.6, 7.411], [1.042, 6.544, 6.26], [1.518, 5.007, 5.976], [0.704, 3.779, 6.696], [10.044, 8.937, 20.124], [3.149, 2.426, 18.418], [6.341, 6.373, 22.44], [9.841, 3.85, 22.25], [6.301, 3.609, 20.15], [8.09, 5.258, 22.732], [8.086, 9.137, 24.186], [8.005, 10.292, 20.574], [6.34, 3.848, 22.248], [8.003, 2.467, 20.325], [2.84, 6.372, 22.442], [2.875, 7.49, 18.502], [4.59, 5.258, 22.732], [1.089, 0.01, 22.718], [8.093, 6.698, 24.252], [7.986, 4.988, 20.599], [9.839, 1.129, 22.432], [7.782, 3.607, 15.35], [8.275, 7.836, 19.962], [9.478, 2.564, 18.323], [4.602, 5.0, 20.565], [4.588, 9.138, 24.19], [4.59, 6.697, 24.255], [6.263, 7.502, 18.519], [6.337, 9.101, 22.236], [4.588, 3.884, 24.201], [9.84, 6.375, 22.43], [4.588, 1.442, 24.247], [9.84, 9.104, 22.234], [6.341, 7.847, 23.823], [4.626, 6.29, 18.82], [4.602, 10.243, 20.601], [2.84, 9.098, 22.236], [7.871, 6.217, 18.826], [9.758, 3.644, 20.149], [9.636, 10.292, 18.627], [1.189, 5.415, 16.999], [1.089, 5.258, 22.731], [9.84, 7.846, 23.817], [1.091, 3.884, 24.203], [1.089, 1.441, 24.249], [1.04, 2.586, 20.146], [2.84, 7.847, 23.823], [2.839, 1.125, 22.431], [8.157, 0.674, 16.588], [4.576, 0.992, 18.991], [9.84, 2.591, 23.83], [6.339, 2.591, 23.828], [9.795, 5.222, 18.886], [2.696, 3.997, 16.857], [8.088, 3.884, 24.204], [8.531, 6.464, 16.983], [2.838, 3.848, 22.247], [1.156, 7.682, 20.475], [4.33, 5.808, 16.661], [4.588, 0.009, 22.716], [1.085, 6.697, 24.252], [6.339, 1.125, 22.434], [8.016, 1.045, 18.832], [2.856, 3.579, 20.21], [8.089, 1.442, 24.251], [2.85, 8.841, 20.18], [1.104, 10.248, 20.557], [2.908, 7.585, 15.183], [1.182, 2.706, 16.696], [1.088, 9.137, 24.189], [1.163, 6.259, 18.907], [8.089, 0.012, 22.717], [2.924, 4.929, 18.708], [4.597, 7.728, 20.328], [6.371, 8.885, 20.098], [2.84, 2.591, 23.826], [1.703, 3.622, 13.595], [1.176, 5.01, 20.6], [2.286, 8.904, 16.703], [4.854, 6.484, 13.901], [3.952, 2.661, 15.682], [9.674, 4.425, 16.664], [0.135, 7.961, 18.24], [4.625, 2.406, 20.446], [10.209, 1.38, 15.232], [0.418, 9.952, 16.094], [8.56, 4.381, 13.292], [6.286, 4.94, 18.619], [10.329, 3.631, 14.663], [8.837, 6.538, 13.492], [2.934, 10.206, 18.645], [9.06, 8.815, 16.762], [6.402, 2.062, 15.902], [1.062, 1.192, 18.477], [3.573, 0.11, 16.097], [6.272, 10.259, 18.622]]}, "notes_on_the_results": {"known_limit": "Where our DFT code holds a lanthanide's 4f shell in the core, it uses pslibrary's PAW files with an added f projector. That projector was set by agreement with VASP, so a repeat in VASP isn't wholly independent. "}, "run_times": ["melt and quench of 2 cells with the learned potential PET-MAD, 64 runs (164 atoms): 2,054 to 5,279 s each on 4 vCPUs (AMD EPYC, Intel Xeon).", "r²SCAN relaxation in VASP, 128 runs (164 atoms): 1,186 to 5,922 s each on 16 vCPUs (AMD EPYC, Intel Xeon).", "HSE06 single point in VASP, 4 runs (164 atoms): 1,214 to 2,394 s each on 16 vCPUs (AMD EPYC)."]}